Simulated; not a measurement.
{"formula": "Ba2Sn6Bi", "space_group": "P-3m1", "property": "plasma frequency and Fermi velocity", "method": {"name": "r²SCAN", "program": "The DFT code and BoltzTraP2 26.3.1", "known_error": "In our tests on 28 metals, its plasma frequencies missed the measured ones by 13% in the median and were mostly too high, most of all in the magnets Fe and FeSn, at 1.7 and 2.6 times the measured."}, "notes": ["BoltzTraP2 interpolated the bands from 650 irreducible k-points. The sums over the Fermi surface are at 300 K, without spin–orbit coupling. The plasma frequency is Drude's, unscreened. All electrons are taken to have one mean free path λ, which isn't calculated. Correlations that make electrons heavier are left out.", "The remaining notes are on the crystal's structure and ground state.", "r²SCAN puts grey tin, the reference for Sn, about 0.1 eV per atom too far below white tin, the metal (against the real difference in Mehl et al., arXiv:2010.07168). So a metal's formation energy can be about 0.1 eV too high for each Sn atom, as our fit to measured intermetallics also finds, with a wide scatter. That changes its energy above the hull only where elemental Sn is a competing phase."], "values": {"plasma_frequency_eV": 4.17, "rms_fermi_velocity_1e5_m_per_s": 7.07, "resistivity_times_mean_free_path_1e-16_ohm_m2": 21.3, "lowest_plasma_frequency_eV": 3.16, "highest_plasma_frequency_eV": 4.59, "resistivity_times_mean_free_path_along_best_axis_1e-16_ohm_m2": 18.0, "resistivity_times_mean_free_path_along_worst_axis_1e-16_ohm_m2": 33.8}, "structure": {"cell": {"a": 7.165, "c": 6.554}, "sites": [["Ba", "2d", "1/3", "2/3", 0.1455], ["Sn", "6i", 0.1885, 0.8115, 0.6526], ["Bi", "1a", 0, 0, 0]], "relaxed_in": "r²SCAN", "starting_structure": "a calculated one from the Alexandria database"}, "ground_state": {"method": "r²SCAN", "program": "dft", "energy_above_hull_meV_per_atom": 84, "magnetic_order": "none"}, "notes_on_the_results": {"notes": ["The plasma frequency is 4.59 eV in the ab plane and 3.16 along c, with a root mean square of 4.17. On their own k-mesh, these sums have 0.43 states per eV and atom at the Fermi level.", "The resistivity times λ is 18.0 × 10⁻¹⁶ Ω m² in the ab plane and 33.8 along c, with a harmonic mean of 21.3."]}, "run_times": {"this_property": ["r²SCAN single point with band energies (9 atoms, 180 k-points, bands at 42 k-points): 23 s on 4 vCPUs (AMD EPYC).", "r²SCAN single point with band energies, 6 runs (9 atoms, 180 k-points): from 13 s (bands at 100 k-points) to 28 s (bands at 320 k-points) on 16 vCPUs (AMD EPYC), summing to 2.0 min.", "BoltzTraP2, band interpolation and Boltzmann transport, 4 runs (9 atoms, 5 bands): from 5 s (42 irreducible k-points) to 7 s (650 irreducible k-points) on 4 vCPUs (AMD EPYC), summing to 23 s.", "Together these used 36 vCPU-minutes."]}}